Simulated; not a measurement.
{"formula": "C9H3BCl4F2N2", "space_group": "P-1", "property": "orbital make-up of the electronic states", "method": {"name": "r²SCAN+rVV10, with Löwdin's projections of the states", "program": "our DFT code", "known_error": "In our tests on 61 crystals, our DFT code and VASP agreed within 0.05 eV on a centre and 1 point on a share nine times in ten, but another choice of orbitals often changes a share by 10 to 60% of itself, and typically moves a centre by 0.1 eV, or by 0.3 for an early metal's d and 0.7 for a metal's p."}, "notes": ["Our DFT code projects the states on free atoms' orbitals, made orthogonal by Löwdin's method, and our own script averages over energy, so counts and shares are approximate.", "A shell's centre is the mean energy of the middle 80% of its filled states, over all its element's atoms, and its marks are the means around their 10% and 90% points. Its count includes its share of the bonds, so a formally empty shell has one too.", "Energies are from the valence-band top, and states are counted down to −12 eV. A shell may have gaps between its marks, so its centre is a mean and needn't be a level. Weight in a distant band can pull a mark far out, and the centre too.", "The shares of the highest filled and the lowest empty state are means over any states that are degenerate with them. Those within 0.3 eV can differ, since a flatter band nearby can outweigh that state.", "The rest of the states lies in shells that aren't named, such as most elements' outer s, or in no orbital, as between the atoms."], "caution": "Some of these results are doubtful; see the notes after them.", "values": {"filled_shells": {"C 2p": {"electrons_per_atom": 2.6, "centre_eV": -5.55, "lower_mark_eV": -9.9, "upper_mark_eV": -1.0}, "H 1s": {"electrons_per_atom": 0.7, "centre_eV": -6.99, "lower_mark_eV": -10.6, "upper_mark_eV": -5.0}, "B 2p": {"electrons_per_atom": 1.1, "centre_eV": -7.14, "lower_mark_eV": -9.9, "upper_mark_eV": -5.3}, "N 2p": {"electrons_per_atom": 3.5, "centre_eV": -6.06, "lower_mark_eV": -10.2, "upper_mark_eV": -1.6}, "Cl 3p": {"electrons_per_atom": 5.0, "centre_eV": -3.85, "lower_mark_eV": -7.3, "upper_mark_eV": -1.8}, "F 2p": {"electrons_per_atom": 5.5, "centre_eV": -4.89, "lower_mark_eV": -7.5, "upper_mark_eV": -3.3}}, "shares_within_0.3_eV_of_the_valence_band_top_percent": {"C 2p": 74, "Cl 3p": 22, "N 2p": 3, "the rest": 1}, "shares_within_0.3_eV_of_the_conduction_band_bottom_percent": {"C 2p": 78, "Cl 3p": 10, "N 2p": 8, "F 2p": 1, "B 2p": 1, "the rest": 3}, "shares_of_the_highest_filled_state_percent": {"C 2p": 73, "Cl 3p": 24, "N 2p": 2, "the rest": 1}, "shares_of_the_lowest_empty_state_percent": {"C 2p": 78, "Cl 3p": 9, "N 2p": 8, "B 2p": 1, "F 2p": 1, "the rest": 3}}, "structure": {"cell": {"a": 7.558, "b": 8.135, "c": 11.067, "alpha": 68.74, "beta": 87.48, "gamma": 63.17}, "sites": [["C", "2i", 0.0251, 0.2131, 0.1805], ["C", "2i", 0.1105, 0.8437, 0.7508], ["C", "2i", 0.1121, 0.1809, 0.071], ["C", "2i", 0.1773, 0.8003, 0.6417], ["C", "2i", 0.1903, 0.6807, 0.4897], ["C", "2i", 0.2239, 0.3511, 0.1389], ["C", "2i", 0.238, 0.2671, 0.0453], ["C", "2i", 0.3124, 0.8431, 0.5607], ["C", "2i", 0.3189, 0.768, 0.4659], ["H", "2i", 0.0859, 0.1036, 0.0185], ["H", "2i", 0.1576, 0.6077, 0.436], ["H", "2i", 0.3918, 0.9197, 0.5712], ["B", "2i", 0.0456, 0.3756, 0.3434], ["N", "2i", 0.0969, 0.3177, 0.2209], ["N", "2i", 0.1055, 0.7006, 0.5958], ["Cl", "2i", 0.1941, 0.9744, 0.8006], ["Cl", "2i", 0.3414, 0.4807, 0.1479], ["Cl", "2i", 0.3862, 0.2726, 0.9254], ["Cl", "2i", 0.4582, 0.778, 0.3401], ["F", "2i", 0.04, 0.4198, 0.6947], ["F", "2i", 0.2184, 0.2832, 0.4317]], "relaxed_in": "r²SCAN+rVV10", "starting_structure": "a measured one from the Crystallography Open Database"}, "ground_state": {"method": "r²SCAN+rVV10", "program": "our DFT code", "energy_above_hull_meV_per_atom": 209, "magnetic_order": "none"}, "notes_on_the_results": {"notes": ["What a shell has below the lowest energy that is counted, as in the 2s bands of N, O and F, is left out, so its count can be short. That limit may run through a band here, so the marks and centres of H 1s and N 2p may depend on it.", "The remaining notes are on the crystal's structure and ground state.", "In our tests on crystals of molecules, so narrow a gap in r²SCAN+rVV10 was typically 25 to 40% narrower than HSE06's, which may itself be too narrow."]}, "run_times": {"this_property": ["Our DFT code, r²SCAN+rVV10 single point with density of states (42 atoms, 48 k-points, 486-point k-mesh for the density of states): 5.7 min on 16 vCPUs (Intel Xeon)."]}}